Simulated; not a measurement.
{"formula": "EuRhIn", "space_group": "Pnma", "property": "Mössbauer parameters", "of": {"nucleus": "151Eu"}, "method": {"name": "r²SCAN", "program": "dft", "known_error": "In our tests its isomer shifts missed 26 measured ones by 1.3 mm/s on average, of a range of 14."}, "notes": ["The parameters are for atoms at rest. Velocities are for the γ ray of 21.54 keV. The coupling is eQVzz, for the ground level's tabulated quadrupole moment Q of +903 mb (Stone, IAEA, INDC(NDS)-0833, 2021).", "The isomer shift is against EuF₃, from the density at the nucleus by a straight line that is fitted to the measured shifts of 26 sites. It spreads the shifts of Eu(II) about half as widely again as they are measured. For Eu(III) it has held only in oxides and a fluoride. Beside Cl and Br, r²SCAN left that ion partly divalent, and its shift 4 mm/s too low. We haven't compared this nucleus's calculated couplings with measured ones.", "Spin–orbit coupling is left out, which can move the gradients at and beside Eu and In. In our tests it moved some heavy elements' by next to nothing, and Bi's in Bi₂Se₃ by over half.", "The gradients are those of the magnetic state, whose order, uneven filling of the orbitals or slight distortion can give a site a gradient or an asymmetry that the structure's symmetry forbids.", "In a metal, Eu that is really trivalent or of intermediate valence can come out too nearly divalent, with a shift that is several mm/s too low.", "The remaining notes are on the crystal's structure and ground state.", "r²SCAN puts Eu's filled 4f levels too high, which narrows the gap of a compound of divalent Eu or closes it, and its volume can be 5% too small.", "r²SCAN can choose the wrong magnetic order in a metal."], "caution": "The crystal's structure or ground state is in some doubt; see the notes after the results.", "structure": {"cell": {"a": 7.371, "b": 4.327, "c": 8.475}, "sites": [["Eu", "4c", 0.0295, 0.25, 0.1769], ["Rh", "4c", 0.2715, 0.25, 0.8722], ["In", "4c", 0.1444, 0.25, 0.5628]], "relaxed_in": "r²SCAN", "starting_structure": "a calculated one from the Materials Project"}, "values": {"sites": {"Eu": {"isomer_shift_mm_per_s": -5.4, "quadrupole_coupling_mm_per_s": 7.61, "Vzz_1e21_V_per_m2": 6.06, "asymmetry": 0.13, "Vzz_axis": "along c"}}}, "ground_state": {"method": "r²SCAN", "program": "dft", "energy_above_hull_meV_per_atom": 0, "magnetic_order": "ferromagnetic"}, "notes_on_the_results": {"notes": ["No hyperfine field is given, since in our tests at Eu and Gd its contact part was 3 to 8 times the whole measured field.", "The remaining notes are on the crystal's structure and ground state.", "Learned potentials relaxed some other structures of this formula and put them higher, and DFT didn't calculate them, so one may still be lower."]}, "run_times": {"this_property": ["r²SCAN single point with electric field gradients, 2 runs (12 atoms, spin-polarised): 46 s (320 k-points) and 2.3 min (720 k-points) on 16 vCPUs (AMD EPYC)."]}}